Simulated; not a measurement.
{"material": "amorphous Al₀.₅Y₀.₅O₁.₀₉N₀.₂₇ on GaN", "family": "amorphous insulators on GaN and silicon carbide", "design": {"channel": "GaN", "host": "Y", "guest": "Al", "share": 0.5, "nitrogen": 0.2}, "what": "one periodic stack of amorphous Al₀.₅Y₀.₅O₁.₀₉N₀.₂₇ and GaN(0001), with two interfaces", "formula": "Al25Ga120Y25H18N136O60", "method": "Quenched from the melt with the learned potential PET-MAD, and partly relaxed in r²SCAN with the channel's inner planes held. The barriers use this stack's line-up, HSE06 edges for the channel, and dielectric-dependent PBE0 edges for the vibrating glass. The channel is two mirrored halves, whose backs are capped with hydrogen and face each other across a gap.", "check_against_measurements": {"summary": "Barriers for holes were compared with 18 photoemission values from three groups, mostly of simple oxides on GaN. A change of insulator within one group's values was 0.63 eV off, against 1.03 eV for predicting no change, but among the metal oxides alone it was hardly better than predicting no change. Barriers for electrons failed the same check (1.6 eV off, no better than no change), and oxynitrides, the interface's own dipole and the other properties are unchecked.", "properties": {"barrier for holes": {"bar": "missed, with an error in a change of 0.63 eV, where 0.5 was allowed and predicting no change gives 1.03", "least_change_taken_as_resolved": "0.65 eV"}}, "failed": {"barrier for electrons": "an error in a change of 1.63 eV, against a bar of 0.50 and 1.60 for predicting no change"}}, "known_limit": "Against 12 measured cases on GaN and SiC, ten of this method's conduction edges were within about 0.8 eV, as often high as low. MgO's was about 3 eV too low, and that of an oxide of Al and Ti 1.5 eV too high. So a change in the barrier for electrons between insulators was no better than predicting none.", "caveats": ["By our own rule, a cell is partly crystallised if its cations' strongest Bragg peak is over half a perfect crystal's. Glassy ones have 0.15 to 0.4 of it, and some lie between.", "The hybrid's gaps of these glasses can miss those of real films by about 2 eV either way. Silica's is 9.9 eV against a measured 8.9 (Afanas'ev and Stesmans, 2000), and MgO's barriers on GaN are 2.3 eV for holes and 0.1 for electrons, against a measured 1.2 and 2.8 (Supardan and colleagues, 2019)."], "against_photoemission": "This very pair wasn't compared. In the check's Al₂O₃ on GaN, the insulator's conduction edge over the channel's valence edge is 0.13 eV above the median of 3 series of measurements (whose values span 0.8 eV), and the barrier for holes is within 0.1 eV of the median of 2 series of measurements (whose values span 0.8 eV). In the check's Al₀.₆₄Ti₀.₃₆O₁.₆₈ on GaN, the insulator's conduction edge over the channel's valence edge is 1.55 eV above one group's measured value, and the barrier for holes is 0.66 eV above one group's measured value. Nitrogen moves the valence edge, and this design may miss by another amount.", "quench_ps": 13.8, "partly_crystallised": false, "strongest_bragg_peak_of_the_cations": 0.166, "barriers_ev": {"electrons": 1.693, "holes": 0.041}, "r2scan_gap_at_one_k_point_ev": 1.061, "largest_force_left_ev_angstrom": 0.134, "structure_from_learned_potential": {"lattice_angstrom": [[9.567, 5.524, 0.0], [-9.567, 5.524, 0.0], [0.0, 0.0, 47.562]], "sites_fractional": [["Ga", 0.9988, 0.5032, 0.5836], ["Ga", 0.1622, 0.836, 0.5913], ["Ga", 0.9923, 0.0017, 0.5919], ["Ga", 0.168, 0.3371, 0.5828], ["Ga", 0.3357, 0.6761, 0.5914], ["Ga", 0.335, 0.1737, 0.5907], ["Ga", 0.5002, 0.5073, 0.5871], ["Ga", 0.6688, 0.8377, 0.5881], ["Ga", 0.5029, 0.0072, 0.5918], ["Ga", 0.6629, 0.3328, 0.5866], ["Ga", 0.832, 0.6691, 0.5906], ["Ga", 0.8288, 0.1653, 0.596], ["N", 0.1663, 0.6709, 0.5771], ["N", 0.3293, 0.0032, 0.5775], ["N", 0.164, 0.1673, 0.5775], ["N", 0.331, 0.5072, 0.5756], ["N", 0.4999, 0.8381, 0.5764], ["N", 0.4947, 0.3362, 0.5747], ["N", 0.6685, 0.6695, 0.5752], ["N", 0.8337, 0.0084, 0.5764], ["N", 0.6728, 0.1709, 0.5762], ["N", 0.8339, 0.5033, 0.5752], ["N", 0.9987, 0.8387, 0.577], ["N", 0.9971, 0.3333, 0.5783], ["Ga", 0.1688, 0.6694, 0.535], ["Ga", 0.3335, 0.0005, 0.5362], ["Ga", 0.1663, 0.1638, 0.5351], ["Ga", 0.3348, 0.5028, 0.5342], ["Ga", 0.5005, 0.8349, 0.5356], ["Ga", 0.4986, 0.3329, 0.5344], ["Ga", 0.6679, 0.6677, 0.5347], ["Ga", 0.8338, 0.0017, 0.5358], ["Ga", 0.6677, 0.1658, 0.5357], ["Ga", 0.8319, 0.5009, 0.5342], ["Ga", 1.0, 0.8342, 0.536], ["Ga", 0.9966, 0.3307, 0.5346], ["N", 0.0, 0.5, 0.5219], ["N", 0.1667, 0.8333, 0.5219], ["N", 0.0, 0.0, 0.5219], ["N", 0.1667, 0.3333, 0.5219], ["N", 0.3333, 0.6667, 0.5219], ["N", 0.3333, 0.1667, 0.5219], ["N", 0.5, 0.5, 0.5219], ["N", 0.6667, 0.8333, 0.5219], ["N", 0.5, 0.0, 0.5219], ["N", 0.6667, 0.3333, 0.5219], ["N", 0.8333, 0.6667, 0.5219], ["N", 0.8333, 0.1667, 0.5219], ["Ga", 0.0, 0.5, 0.4807], ["Ga", 0.1667, 0.8333, 0.4807], ["Ga", 0.0, 0.0, 0.4807], ["Ga", 0.1667, 0.3333, 0.4807], ["Ga", 0.3333, 0.6667, 0.4807], ["Ga", 0.3333, 0.1667, 0.4807], ["Ga", 0.5, 0.5, 0.4807], ["Ga", 0.6667, 0.8333, 0.4807], ["Ga", 0.5, 0.0, 0.4807], ["Ga", 0.6667, 0.3333, 0.4807], ["Ga", 0.8333, 0.6667, 0.4807], ["Ga", 0.8333, 0.1667, 0.4807], ["N", 0.1667, 0.6667, 0.4672], ["N", 0.3333, 1.0, 0.4672], ["N", 0.1667, 0.1667, 0.4672], ["N", 0.3333, 0.5, 0.4672], ["N", 0.5, 0.8333, 0.4672], ["N", 0.5, 0.3333, 0.4672], ["N", 0.6667, 0.6667, 0.4672], ["N", 0.8333, 1.0, 0.4672], ["N", 0.6667, 0.1667, 0.4672], ["N", 0.8333, 0.5, 0.4672], ["N", 0.0, 0.8333, 0.4672], ["N", 1.0, 0.3333, 0.4672], ["Ga", 0.1667, 0.6667, 0.4261], ["Ga", 0.3333, 1.0, 0.4261], ["Ga", 0.1667, 0.1667, 0.4261], ["Ga", 0.3333, 0.5, 0.4261], ["Ga", 0.5, 0.8333, 0.4261], ["Ga", 0.5, 0.3333, 0.4261], ["Ga", 0.6667, 0.6667, 0.4261], ["Ga", 0.8333, 1.0, 0.4261], ["Ga", 0.6667, 0.1667, 0.4261], ["Ga", 0.8333, 0.5, 0.4261], ["Ga", 0.0, 0.8333, 0.4261], ["Ga", 1.0, 0.3333, 0.4261], ["N", 0.0, 0.5, 0.4126], ["N", 0.1667, 0.8333, 0.4126], ["N", 0.0, 0.0, 0.4126], ["N", 0.1667, 0.3333, 0.4126], ["N", 0.3333, 0.6667, 0.4126], ["N", 0.3333, 0.1667, 0.4126], ["N", 0.5, 0.5, 0.4126], ["N", 0.6667, 0.8333, 0.4126], ["N", 0.5, 0.0, 0.4126], ["N", 0.6667, 0.3333, 0.4126], ["N", 0.8333, 0.6667, 0.4126], ["N", 0.8333, 0.1667, 0.4126], ["Ga", 0.0, 0.5, 0.3715], ["Ga", 0.1667, 0.8333, 0.3715], ["Ga", 0.0, 0.0, 0.3715], ["Ga", 0.1667, 0.3333, 0.3715], ["Ga", 0.3333, 0.6667, 0.3715], ["Ga", 0.3333, 0.1667, 0.3715], ["Ga", 0.5, 0.5, 0.3715], ["Ga", 0.6667, 0.8333, 0.3715], ["Ga", 0.5, 0.0, 0.3715], ["Ga", 0.6667, 0.3333, 0.3715], ["Ga", 0.8333, 0.6667, 0.3715], ["Ga", 0.8333, 0.1667, 0.3715], ["N", 0.1667, 0.6667, 0.358], ["N", 0.3333, 1.0, 0.358], ["N", 0.1667, 0.1667, 0.358], ["N", 0.3333, 0.5, 0.358], ["N", 0.5, 0.8333, 0.358], ["N", 0.5, 0.3333, 0.358], ["N", 0.6667, 0.6667, 0.358], ["N", 0.8333, 1.0, 0.358], ["N", 0.6667, 0.1667, 0.358], ["N", 0.8333, 0.5, 0.358], ["N", 0.0, 0.8333, 0.358], ["N", 1.0, 0.3333, 0.358], ["H", 0.3333, 1.0, 0.3366], ["H", 0.1667, 0.1667, 0.3366], ["H", 0.3333, 0.5, 0.3366], ["H", 0.5, 0.8333, 0.3366], ["H", 0.6667, 0.6667, 0.3366], ["H", 0.6667, 0.1667, 0.3366], ["H", 0.8333, 0.5, 0.3366], ["H", 0.0, 0.8333, 0.3366], ["H", 1.0, 0.3333, 0.3366], ["Ga", 0.0064, 0.4969, 0.0002], ["Ga", 0.1547, 0.8209, 0.9946], ["Ga", 0.0065, 0.0076, 0.0009], ["Ga", 0.1666, 0.3295, 0.0043], ["Ga", 0.3476, 0.6616, 0.9953], ["Ga", 0.3308, 0.1605, 0.9973], ["Ga", 0.4912, 0.497, 0.0059], ["Ga", 0.6708, 0.8288, 0.999], ["Ga", 0.493, 0.9904, 0.0002], ["Ga", 0.6651, 0.3333, 0.998], ["Ga", 0.8269, 0.6559, 0.0015], ["Ga", 0.8312, 0.165, 0.0077], ["N", 0.1757, 0.6657, 0.0111], ["N", 0.3259, 0.9921, 0.0121], ["N", 0.1716, 0.1647, 0.0153], ["N", 0.329, 0.498, 0.0162], ["N", 0.5051, 0.8297, 0.0129], ["N", 0.4986, 0.3307, 0.0129], ["N", 0.6628, 0.6617, 0.0146], ["N", 0.8336, 0.9981, 0.0136], ["N", 0.6619, 0.1643, 0.0124], ["N", 0.8347, 0.4929, 0.0133], ["N", 0.9931, 0.8301, 0.0124], ["N", 0.9984, 0.3289, 0.0156], ["Ga", 0.1697, 0.6684, 0.0528], ["Ga", 0.3307, 0.9981, 0.0533], ["Ga", 0.168, 0.1659, 0.0554], ["Ga", 0.3326, 0.5014, 0.0563], ["Ga", 0.4998, 0.8317, 0.0539], ["Ga", 0.4992, 0.3313, 0.0547], ["Ga", 0.6671, 0.6671, 0.0556], ["Ga", 0.8335, 0.9978, 0.0554], ["Ga", 0.6638, 0.1663, 0.055], ["Ga", 0.8337, 0.4987, 0.0544], ["Ga", 0.0007, 0.833, 0.0538], ["Ga", 0.0011, 0.3348, 0.0563], ["N", 0.0, 0.5, 0.0681], ["N", 0.1667, 0.8333, 0.0681], ["N", 0.0, 0.0, 0.0681], ["N", 0.1667, 0.3333, 0.0681], ["N", 0.3333, 0.6667, 0.0681], ["N", 0.3333, 0.1667, 0.0681], ["N", 0.5, 0.5, 0.0681], ["N", 0.6667, 0.8333, 0.0681], ["N", 0.5, 0.0, 0.0681], ["N", 0.6667, 0.3333, 0.0681], ["N", 0.8333, 0.6667, 0.0681], ["N", 0.8333, 0.1667, 0.0681], ["Ga", 0.0, 0.5, 0.1092], ["Ga", 0.1667, 0.8333, 0.1092], ["Ga", 0.0, 0.0, 0.1092], ["Ga", 0.1667, 0.3333, 0.1092], ["Ga", 0.3333, 0.6667, 0.1092], ["Ga", 0.3333, 0.1667, 0.1092], ["Ga", 0.5, 0.5, 0.1092], ["Ga", 0.6667, 0.8333, 0.1092], ["Ga", 0.5, 0.0, 0.1092], ["Ga", 0.6667, 0.3333, 0.1092], ["Ga", 0.8333, 0.6667, 0.1092], ["Ga", 0.8333, 0.1667, 0.1092], ["N", 0.1667, 0.6667, 0.1227], ["N", 0.3333, 1.0, 0.1227], ["N", 0.1667, 0.1667, 0.1227], ["N", 0.3333, 0.5, 0.1227], ["N", 0.5, 0.8333, 0.1227], ["N", 0.5, 0.3333, 0.1227], ["N", 0.6667, 0.6667, 0.1227], ["N", 0.8333, 1.0, 0.1227], ["N", 0.6667, 0.1667, 0.1227], ["N", 0.8333, 0.5, 0.1227], ["N", 0.0, 0.8333, 0.1227], ["N", 1.0, 0.3333, 0.1227], ["Ga", 0.1667, 0.6667, 0.1638], ["Ga", 0.3333, 1.0, 0.1638], ["Ga", 0.1667, 0.1667, 0.1638], ["Ga", 0.3333, 0.5, 0.1638], ["Ga", 0.5, 0.8333, 0.1638], ["Ga", 0.5, 0.3333, 0.1638], ["Ga", 0.6667, 0.6667, 0.1638], ["Ga", 0.8333, 1.0, 0.1638], ["Ga", 0.6667, 0.1667, 0.1638], ["Ga", 0.8333, 0.5, 0.1638], ["Ga", 0.0, 0.8333, 0.1638], ["Ga", 1.0, 0.3333, 0.1638], ["N", 0.0, 0.5, 0.1773], ["N", 0.1667, 0.8333, 0.1773], ["N", 0.0, 0.0, 0.1773], ["N", 0.1667, 0.3333, 0.1773], ["N", 0.3333, 0.6667, 0.1773], ["N", 0.3333, 0.1667, 0.1773], ["N", 0.5, 0.5, 0.1773], ["N", 0.6667, 0.8333, 0.1773], ["N", 0.5, 0.0, 0.1773], ["N", 0.6667, 0.3333, 0.1773], ["N", 0.8333, 0.6667, 0.1773], ["N", 0.8333, 0.1667, 0.1773], ["Ga", 0.0, 0.5, 0.2184], ["Ga", 0.1667, 0.8333, 0.2184], ["Ga", 0.0, 0.0, 0.2184], ["Ga", 0.1667, 0.3333, 0.2184], ["Ga", 0.3333, 0.6667, 0.2184], ["Ga", 0.3333, 0.1667, 0.2184], ["Ga", 0.5, 0.5, 0.2184], ["Ga", 0.6667, 0.8333, 0.2184], ["Ga", 0.5, 0.0, 0.2184], ["Ga", 0.6667, 0.3333, 0.2184], ["Ga", 0.8333, 0.6667, 0.2184], ["Ga", 0.8333, 0.1667, 0.2184], ["N", 0.1667, 0.6667, 0.2319], ["N", 0.3333, 1.0, 0.2319], ["N", 0.1667, 0.1667, 0.2319], ["N", 0.3333, 0.5, 0.2319], ["N", 0.5, 0.8333, 0.2319], ["N", 0.5, 0.3333, 0.2319], ["N", 0.6667, 0.6667, 0.2319], ["N", 0.8333, 1.0, 0.2319], ["N", 0.6667, 0.1667, 0.2319], ["N", 0.8333, 0.5, 0.2319], ["N", 0.0, 0.8333, 0.2319], ["N", 1.0, 0.3333, 0.2319], ["H", 0.3333, 1.0, 0.2533], ["H", 0.1667, 0.1667, 0.2533], ["H", 0.3333, 0.5, 0.2533], ["H", 0.5, 0.8333, 0.2533], ["H", 0.6667, 0.6667, 0.2533], ["H", 0.6667, 0.1667, 0.2533], ["H", 0.8333, 0.5, 0.2533], ["H", 0.0, 0.8333, 0.2533], ["H", 1.0, 0.3333, 0.2533], ["Y", 0.7994, 0.487, 0.657], ["O", 0.8105, 0.0215, 0.7309], ["Y", 0.3122, 0.9366, 0.9353], ["N", 0.4366, 0.7041, 0.8214], ["O", 0.1796, 0.044, 0.6812], ["O", 0.6648, 0.0832, 0.783], ["Y", 0.4435, 0.8787, 0.7827], ["Y", 0.7211, 0.5259, 0.7672], ["O", 0.8278, 0.7217, 0.7393], ["O", 0.5009, 0.3903, 0.9151], ["O", 0.6514, 0.3349, 0.9589], ["N", 0.3727, 0.351, 0.7063], ["O", 0.2244, 0.302, 0.7803], ["N", 0.1706, 0.2688, 0.9125], ["O", 0.7569, 0.8827, 0.8165], ["Al", 0.4643, 0.1888, 0.7611], ["O", 0.9131, 0.6278, 0.802], ["O", 0.3912, 0.8297, 0.9088], ["Y", 0.1323, 0.5475, 0.7521], ["O", 0.3712, 0.1008, 0.7285], ["O", 0.7289, 0.3393, 0.9007], ["Al", 0.1924, 0.0522, 0.7187], ["O", 0.2145, 0.7447, 0.7766], ["O", 0.1577, 0.8296, 0.6305], ["O", 0.0449, 0.5201, 0.9081], ["O", 0.9349, 0.5234, 0.8491], ["O", 0.6363, 0.9443, 0.6693], ["Al", 0.804, 0.9726, 0.6487], ["Y", 0.607, 0.893, 0.7142], ["Y", 0.7796, 0.5961, 0.8384], ["O", 0.3087, 0.539, 0.6782], ["Al", 0.0683, 0.3056, 0.7855], ["Y", 0.5421, 0.1968, 0.8321], ["O", 0.6506, 0.3691, 0.6227], ["Y", 0.4494, 0.7948, 0.8676], ["Al", 0.7693, 0.7353, 0.7031], ["O", 0.1379, 0.6621, 0.7129], ["N", 0.7127, 0.251, 0.6782], ["Y", 0.9293, 0.835, 0.945], ["O", 0.5655, 0.0633, 0.8623], ["O", 0.5951, 0.4115, 0.8581], ["O", 0.3459, 0.2138, 0.6306], ["Al", 0.6288, 0.1517, 0.8957], ["Y", 0.326, 0.0097, 0.6506], ["O", 0.6478, 0.5989, 0.8029], ["N", 0.5071, 0.044, 0.629], ["O", 0.3445, 0.1722, 0.8485], ["O", 0.0414, 0.9449, 0.8086], ["O", 0.4851, 0.5078, 0.6257], ["O", 0.5834, 0.4261, 0.6704], ["O", 0.785, 0.6225, 0.9636], ["Al", 0.9754, 0.6825, 0.7206], ["O", 0.7755, 0.3577, 0.8007], ["O", 0.6501, 0.282, 0.749], ["N", 0.8279, 0.1504, 0.6362], ["O", 0.321, 0.8685, 0.6826], ["Y", 0.1932, 0.2567, 0.6795], ["N", 0.7673, 0.6206, 0.9069], ["Al", 0.2754, 0.8459, 0.7181], ["Y", 0.193, 0.6416, 0.6649], ["Y", 0.3306, 0.309, 0.8778], ["Y", 0.9453, 0.1377, 0.8984], ["O", 0.6882, 0.8317, 0.626], ["O", 0.422, 0.8715, 0.7367], ["Y", 0.9852, 0.8417, 0.6561], ["N", 0.4093, 0.6261, 0.9589], ["O", 0.0277, 0.0466, 0.9622], ["Al", 0.9482, 0.4895, 0.8129], ["Y", 0.5174, 0.6872, 0.6532], ["Y", 0.0615, 0.8036, 0.7778], ["O", 0.94, 0.5732, 0.7504], ["O", 0.1756, 0.3312, 0.9666], ["N", 0.884, 0.6662, 0.6884], ["N", 0.3973, 0.0929, 0.7937], ["O", 0.994, 0.2539, 0.6913], ["N", 0.1073, 0.7996, 0.9558], ["N", 0.0989, 0.4644, 0.8052], ["O", 0.4833, 0.9668, 0.9621], ["N", 0.5811, 0.6851, 0.7016], ["O", 0.8847, 0.9234, 0.9085], ["Al", 0.9182, 0.9418, 0.8339], ["O", 0.7245, 0.082, 0.9117], ["Al", 0.4945, 0.2544, 0.9387], ["Y", 0.8726, 0.5003, 0.9349], ["O", 0.3381, 0.6805, 0.6296], ["Al", 0.2633, 0.5437, 0.8278], ["Al", 0.7698, 0.7724, 0.8901], ["O", 0.0098, 0.0901, 0.8568], ["Al", 0.8914, 0.2839, 0.6666], ["N", 0.3284, 0.1667, 0.9575], ["Al", 0.0478, 0.2533, 0.841], ["Al", 0.9671, 0.1815, 0.7261], ["Al", 0.648, 0.0987, 0.6531], ["Al", 0.1827, 0.198, 0.9475], ["O", 0.9888, 0.4599, 0.6541], ["O", 0.8375, 0.8865, 0.6785], ["O", 0.5996, 0.8114, 0.7711], ["O", 0.4708, 0.3534, 0.7579], ["Y", 0.2346, 0.1516, 0.8099], ["O", 0.979, 0.164, 0.8088], ["O", 0.006, 0.4629, 0.9628], ["Y", 0.8043, 0.0045, 0.7771], ["N", 0.9464, 0.2836, 0.7567], ["Y", 0.5501, 0.2937, 0.7056], ["Y", 0.59, 0.5978, 0.9409], ["Y", 0.1861, 0.4835, 0.9366], ["Al", 0.2989, 0.3329, 0.7447], ["Al", 0.4072, 0.5325, 0.708], ["O", 0.9744, 0.0038, 0.6305], ["O", 0.8553, 0.6659, 0.628], ["Al", 0.0456, 0.4962, 0.8721], ["O", 0.8469, 0.7952, 0.8569], ["N", 0.1266, 0.1654, 0.73], ["Al", 0.5071, 0.3701, 0.6378], ["O", 0.126, 0.8707, 0.7303], ["O", 0.9812, 0.3131, 0.8668], ["O", 0.2366, 0.3652, 0.8404], ["O", 0.7111, 0.8245, 0.9607], ["O", 0.2997, 0.5006, 0.739], ["Al", 0.5975, 0.729, 0.8038], ["Y", 0.5825, 0.8851, 0.9338], ["Al", 0.7697, 0.2559, 0.7699], ["O", 0.2265, 0.5986, 0.8612], ["O", 0.5959, 0.7473, 0.8958], ["O", 0.4771, 0.1306, 0.9133], ["Al", 0.6554, 0.444, 0.893]]}, "structure_after_r2scan": {"lattice_angstrom": [[9.567, 5.524, 0.0], [-9.567, 5.524, 0.0], [0.0, 0.0, 47.562]], "sites_fractional": [["Ga", 0.0011, 0.5032, 0.5852], ["Ga", 0.1655, 0.8368, 0.5905], ["Ga", 0.9941, 0.9992, 0.5917], ["Ga", 0.1698, 0.3363, 0.5837], ["Ga", 0.338, 0.6745, 0.5925], ["Ga", 0.337, 0.1726, 0.5899], ["Ga", 0.5028, 0.5068, 0.5875], ["Ga", 0.6707, 0.8362, 0.5889], ["Ga", 0.5068, 0.0073, 0.5924], ["Ga", 0.6667, 0.3328, 0.5863], ["Ga", 0.8349, 0.668, 0.5911], ["Ga", 0.8313, 0.163, 0.5962], ["N", 0.1693, 0.67, 0.5774], ["N", 0.334, 0.0036, 0.5771], ["N", 0.1653, 0.1665, 0.5772], ["N", 0.3331, 0.506, 0.576], ["N", 0.5016, 0.8362, 0.5769], ["N", 0.4981, 0.3366, 0.5745], ["N", 0.6712, 0.6691, 0.5755], ["N", 0.8351, 0.0064, 0.5765], ["N", 0.6756, 0.1702, 0.5763], ["N", 0.8372, 0.5036, 0.5752], ["N", 0.0003, 0.837, 0.5766], ["N", 0.999, 0.333, 0.5784], ["Ga", 0.1688, 0.6689, 0.5355], ["Ga", 0.3343, 0.0006, 0.5362], ["Ga", 0.1662, 0.164, 0.5353], ["Ga", 0.3349, 0.5029, 0.5347], ["Ga", 0.5006, 0.8346, 0.5362], ["Ga", 0.4992, 0.3333, 0.5345], ["Ga", 0.6684, 0.6679, 0.5351], ["Ga", 0.8336, 0.0014, 0.5361], ["Ga", 0.668, 0.1656, 0.536], ["Ga", 0.8329, 0.5012, 0.5345], ["Ga", 0.9999, 0.8339, 0.536], ["Ga", 0.9967, 0.331, 0.5352], ["N", 0.0, 0.5, 0.5219], ["N", 0.1667, 0.8333, 0.5219], ["N", 0.0, 0.0, 0.5219], ["N", 0.1667, 0.3333, 0.5219], ["N", 0.3333, 0.6667, 0.5219], ["N", 0.3333, 0.1667, 0.5219], ["N", 0.5, 0.5, 0.5219], ["N", 0.6667, 0.8333, 0.5219], ["N", 0.5, 0.0, 0.5219], ["N", 0.6667, 0.3333, 0.5219], ["N", 0.8333, 0.6667, 0.5219], ["N", 0.8333, 0.1667, 0.5219], ["Ga", 0.0, 0.5, 0.4807], ["Ga", 0.1667, 0.8333, 0.4807], ["Ga", 0.0, 0.0, 0.4807], ["Ga", 0.1667, 0.3333, 0.4807], ["Ga", 0.3333, 0.6667, 0.4807], ["Ga", 0.3333, 0.1667, 0.4807], ["Ga", 0.5, 0.5, 0.4807], ["Ga", 0.6667, 0.8333, 0.4807], ["Ga", 0.5, 0.0, 0.4807], ["Ga", 0.6667, 0.3333, 0.4807], ["Ga", 0.8333, 0.6667, 0.4807], ["Ga", 0.8333, 0.1667, 0.4807], ["N", 0.1667, 0.6667, 0.4672], ["N", 0.3333, 1.0, 0.4672], ["N", 0.1667, 0.1667, 0.4672], ["N", 0.3333, 0.5, 0.4672], ["N", 0.5, 0.8333, 0.4672], ["N", 0.5, 0.3333, 0.4672], ["N", 0.6667, 0.6667, 0.4672], ["N", 0.8333, 1.0, 0.4672], ["N", 0.6667, 0.1667, 0.4672], ["N", 0.8333, 0.5, 0.4672], ["N", 0.0, 0.8333, 0.4672], ["N", 1.0, 0.3333, 0.4672], ["Ga", 0.1667, 0.6667, 0.4261], ["Ga", 0.3333, 1.0, 0.4261], ["Ga", 0.1667, 0.1667, 0.4261], ["Ga", 0.3333, 0.5, 0.4261], ["Ga", 0.5, 0.8333, 0.4261], ["Ga", 0.5, 0.3333, 0.4261], ["Ga", 0.6667, 0.6667, 0.4261], ["Ga", 0.8333, 1.0, 0.4261], ["Ga", 0.6667, 0.1667, 0.4261], ["Ga", 0.8333, 0.5, 0.4261], ["Ga", 0.0, 0.8333, 0.4261], ["Ga", 1.0, 0.3333, 0.4261], ["N", 0.0, 0.5, 0.4126], ["N", 0.1667, 0.8333, 0.4126], ["N", 0.0, 0.0, 0.4126], ["N", 0.1667, 0.3333, 0.4126], ["N", 0.3333, 0.6667, 0.4126], ["N", 0.3333, 0.1667, 0.4126], ["N", 0.5, 0.5, 0.4126], ["N", 0.6667, 0.8333, 0.4126], ["N", 0.5, 0.0, 0.4126], ["N", 0.6667, 0.3333, 0.4126], ["N", 0.8333, 0.6667, 0.4126], ["N", 0.8333, 0.1667, 0.4126], ["Ga", 0.0, 0.5, 0.3715], ["Ga", 0.1667, 0.8333, 0.3715], ["Ga", 0.0, 0.0, 0.3715], ["Ga", 0.1667, 0.3333, 0.3715], ["Ga", 0.3333, 0.6667, 0.3715], ["Ga", 0.3333, 0.1667, 0.3715], ["Ga", 0.5, 0.5, 0.3715], ["Ga", 0.6667, 0.8333, 0.3715], ["Ga", 0.5, 0.0, 0.3715], ["Ga", 0.6667, 0.3333, 0.3715], ["Ga", 0.8333, 0.6667, 0.3715], ["Ga", 0.8333, 0.1667, 0.3715], ["N", 0.1667, 0.6667, 0.358], ["N", 0.3333, 1.0, 0.358], ["N", 0.1667, 0.1667, 0.358], ["N", 0.3333, 0.5, 0.358], ["N", 0.5, 0.8333, 0.358], ["N", 0.5, 0.3333, 0.358], ["N", 0.6667, 0.6667, 0.358], ["N", 0.8333, 1.0, 0.358], ["N", 0.6667, 0.1667, 0.358], ["N", 0.8333, 0.5, 0.358], ["N", 0.0, 0.8333, 0.358], ["N", 1.0, 0.3333, 0.358], ["H", 0.3333, 1.0, 0.3366], ["H", 0.1667, 0.1667, 0.3366], ["H", 0.3333, 0.5, 0.3366], ["H", 0.5, 0.8333, 0.3366], ["H", 0.6667, 0.6667, 0.3366], ["H", 0.6667, 0.1667, 0.3366], ["H", 0.8333, 0.5, 0.3366], ["H", 0.0, 0.8333, 0.3366], ["H", 1.0, 0.3333, 0.3366], ["Ga", 0.0058, 0.4971, 0.0003], ["Ga", 0.1569, 0.8235, 0.9945], ["Ga", 0.0071, 0.0086, 0.0006], ["Ga", 0.1646, 0.3286, 0.0046], ["Ga", 0.3465, 0.6591, 0.9976], ["Ga", 0.3337, 0.1639, 0.9972], ["Ga", 0.4831, 0.505, 0.0], ["Ga", 0.6711, 0.8284, 0.9987], ["Ga", 0.4941, 0.9901, 0.9999], ["Ga", 0.6631, 0.3359, 0.9978], ["Ga", 0.8256, 0.6567, 0.0015], ["Ga", 0.8304, 0.1662, 0.0073], ["N", 0.1751, 0.6667, 0.0113], ["N", 0.3283, 0.994, 0.0119], ["N", 0.1718, 0.1645, 0.0152], ["N", 0.3242, 0.495, 0.0173], ["N", 0.5059, 0.8301, 0.0132], ["N", 0.4978, 0.338, 0.0117], ["N", 0.6609, 0.6611, 0.014], ["N", 0.834, 0.9997, 0.0133], ["N", 0.661, 0.1656, 0.0122], ["N", 0.8347, 0.4939, 0.0132], ["N", 0.9937, 0.831, 0.0122], ["N", 0.9971, 0.3293, 0.0157], ["Ga", 0.1697, 0.6684, 0.0529], ["Ga", 0.3311, 0.9987, 0.0531], ["Ga", 0.1683, 0.166, 0.0552], ["Ga", 0.3334, 0.5007, 0.0564], ["Ga", 0.5003, 0.832, 0.054], ["Ga", 0.4987, 0.3341, 0.0533], ["Ga", 0.6654, 0.6656, 0.0547], ["Ga", 0.8333, 0.9978, 0.0551], ["Ga", 0.6635, 0.1668, 0.0547], ["Ga", 0.8334, 0.4988, 0.0543], ["Ga", 0.0003, 0.833, 0.0536], ["Ga", 0.0011, 0.3348, 0.0562], ["N", 0.0, 0.5, 0.0681], ["N", 0.1667, 0.8333, 0.0681], ["N", 0.0, 0.0, 0.0681], ["N", 0.1667, 0.3333, 0.0681], ["N", 0.3333, 0.6667, 0.0681], ["N", 0.3333, 0.1667, 0.0681], ["N", 0.5, 0.5, 0.0681], ["N", 0.6667, 0.8333, 0.0681], ["N", 0.5, 0.0, 0.0681], ["N", 0.6667, 0.3333, 0.0681], ["N", 0.8333, 0.6667, 0.0681], ["N", 0.8333, 0.1667, 0.0681], ["Ga", 0.0, 0.5, 0.1092], ["Ga", 0.1667, 0.8333, 0.1092], ["Ga", 0.0, 0.0, 0.1092], ["Ga", 0.1667, 0.3333, 0.1092], ["Ga", 0.3333, 0.6667, 0.1092], ["Ga", 0.3333, 0.1667, 0.1092], ["Ga", 0.5, 0.5, 0.1092], ["Ga", 0.6667, 0.8333, 0.1092], ["Ga", 0.5, 0.0, 0.1092], ["Ga", 0.6667, 0.3333, 0.1092], ["Ga", 0.8333, 0.6667, 0.1092], ["Ga", 0.8333, 0.1667, 0.1092], ["N", 0.1667, 0.6667, 0.1227], ["N", 0.3333, 1.0, 0.1227], ["N", 0.1667, 0.1667, 0.1227], ["N", 0.3333, 0.5, 0.1227], ["N", 0.5, 0.8333, 0.1227], ["N", 0.5, 0.3333, 0.1227], ["N", 0.6667, 0.6667, 0.1227], ["N", 0.8333, 1.0, 0.1227], ["N", 0.6667, 0.1667, 0.1227], ["N", 0.8333, 0.5, 0.1227], ["N", 0.0, 0.8333, 0.1227], ["N", 1.0, 0.3333, 0.1227], ["Ga", 0.1667, 0.6667, 0.1638], ["Ga", 0.3333, 1.0, 0.1638], ["Ga", 0.1667, 0.1667, 0.1638], ["Ga", 0.3333, 0.5, 0.1638], ["Ga", 0.5, 0.8333, 0.1638], ["Ga", 0.5, 0.3333, 0.1638], ["Ga", 0.6667, 0.6667, 0.1638], ["Ga", 0.8333, 1.0, 0.1638], ["Ga", 0.6667, 0.1667, 0.1638], ["Ga", 0.8333, 0.5, 0.1638], ["Ga", 0.0, 0.8333, 0.1638], ["Ga", 1.0, 0.3333, 0.1638], ["N", 0.0, 0.5, 0.1773], ["N", 0.1667, 0.8333, 0.1773], ["N", 0.0, 0.0, 0.1773], ["N", 0.1667, 0.3333, 0.1773], ["N", 0.3333, 0.6667, 0.1773], ["N", 0.3333, 0.1667, 0.1773], ["N", 0.5, 0.5, 0.1773], ["N", 0.6667, 0.8333, 0.1773], ["N", 0.5, 0.0, 0.1773], ["N", 0.6667, 0.3333, 0.1773], ["N", 0.8333, 0.6667, 0.1773], ["N", 0.8333, 0.1667, 0.1773], ["Ga", 0.0, 0.5, 0.2184], ["Ga", 0.1667, 0.8333, 0.2184], ["Ga", 0.0, 0.0, 0.2184], ["Ga", 0.1667, 0.3333, 0.2184], ["Ga", 0.3333, 0.6667, 0.2184], ["Ga", 0.3333, 0.1667, 0.2184], ["Ga", 0.5, 0.5, 0.2184], ["Ga", 0.6667, 0.8333, 0.2184], ["Ga", 0.5, 0.0, 0.2184], ["Ga", 0.6667, 0.3333, 0.2184], ["Ga", 0.8333, 0.6667, 0.2184], ["Ga", 0.8333, 0.1667, 0.2184], ["N", 0.1667, 0.6667, 0.2319], ["N", 0.3333, 1.0, 0.2319], ["N", 0.1667, 0.1667, 0.2319], ["N", 0.3333, 0.5, 0.2319], ["N", 0.5, 0.8333, 0.2319], ["N", 0.5, 0.3333, 0.2319], ["N", 0.6667, 0.6667, 0.2319], ["N", 0.8333, 1.0, 0.2319], ["N", 0.6667, 0.1667, 0.2319], ["N", 0.8333, 0.5, 0.2319], ["N", 0.0, 0.8333, 0.2319], ["N", 1.0, 0.3333, 0.2319], ["H", 0.3333, 1.0, 0.2533], ["H", 0.1667, 0.1667, 0.2533], ["H", 0.3333, 0.5, 0.2533], ["H", 0.5, 0.8333, 0.2533], ["H", 0.6667, 0.6667, 0.2533], ["H", 0.6667, 0.1667, 0.2533], ["H", 0.8333, 0.5, 0.2533], ["H", 0.0, 0.8333, 0.2533], ["H", 1.0, 0.3333, 0.2533], ["Y", 0.8011, 0.4813, 0.6579], ["O", 0.8248, 0.0236, 0.7317], ["Y", 0.3217, 0.9353, 0.9347], ["N", 0.4413, 0.7056, 0.8218], ["O", 0.2093, 0.0633, 0.682], ["O", 0.6653, 0.0939, 0.779], ["Y", 0.4458, 0.8845, 0.7823], ["Y", 0.743, 0.5412, 0.7682], ["O", 0.8466, 0.731, 0.7396], ["O", 0.5087, 0.393, 0.9144], ["O", 0.6547, 0.3395, 0.9587], ["N", 0.4049, 0.3635, 0.7145], ["O", 0.1981, 0.3053, 0.7811], ["N", 0.181, 0.2755, 0.9126], ["O", 0.7592, 0.8908, 0.8174], ["Al", 0.4622, 0.1793, 0.7635], ["O", 0.9242, 0.6457, 0.8027], ["O", 0.3998, 0.8229, 0.9098], ["Y", 0.1443, 0.5545, 0.7536], ["O", 0.3807, 0.0989, 0.7301], ["O", 0.7371, 0.3445, 0.9002], ["Al", 0.2045, 0.056, 0.7195], ["O", 0.2209, 0.7531, 0.7765], ["O", 0.1652, 0.8379, 0.6292], ["O", 0.0526, 0.5215, 0.9087], ["O", 0.9383, 0.53, 0.8497], ["O", 0.6466, 0.9417, 0.6706], ["Al", 0.8124, 0.9687, 0.6491], ["Y", 0.6185, 0.8944, 0.7163], ["Y", 0.781, 0.6016, 0.8383], ["O", 0.3221, 0.5308, 0.6812], ["Al", 0.0501, 0.3134, 0.7873], ["Y", 0.5432, 0.1936, 0.8322], ["O", 0.6579, 0.3678, 0.6225], ["Y", 0.4552, 0.7977, 0.867], ["Al", 0.7847, 0.7416, 0.7039], ["O", 0.1419, 0.6578, 0.7132], ["N", 0.7242, 0.2485, 0.6785], ["Y", 0.9385, 0.8374, 0.9444], ["O", 0.5711, 0.0648, 0.8631], ["O", 0.5984, 0.4148, 0.858], ["O", 0.3524, 0.2095, 0.6289], ["Al", 0.6383, 0.1586, 0.8957], ["Y", 0.3341, 0.0088, 0.6504], ["O", 0.6559, 0.6081, 0.8025], ["N", 0.5166, 0.0401, 0.6297], ["O", 0.3498, 0.1786, 0.8474], ["O", 0.0473, 0.9686, 0.8062], ["O", 0.4918, 0.506, 0.626], ["O", 0.5766, 0.4082, 0.6701], ["O", 0.7947, 0.6272, 0.9632], ["Al", 0.9833, 0.6833, 0.7213], ["O", 0.7841, 0.3737, 0.7995], ["O", 0.6463, 0.3032, 0.7503], ["N", 0.8359, 0.1464, 0.6364], ["O", 0.3175, 0.8582, 0.6816], ["Y", 0.2231, 0.2781, 0.685], ["N", 0.7769, 0.6258, 0.9058], ["Al", 0.2793, 0.8412, 0.7175], ["Y", 0.1987, 0.6281, 0.667], ["Y", 0.3396, 0.3171, 0.8762], ["Y", 0.9553, 0.1443, 0.8985], ["O", 0.6908, 0.8277, 0.6265], ["O", 0.4254, 0.8661, 0.7358], ["Y", 0.9945, 0.8379, 0.6561], ["N", 0.4234, 0.6014, 0.9644], ["O", 0.0324, 0.0464, 0.9619], ["Al", 0.9547, 0.5042, 0.8133], ["Y", 0.5259, 0.6848, 0.6549], ["Y", 0.0747, 0.8205, 0.7781], ["O", 0.9498, 0.5772, 0.7516], ["O", 0.1679, 0.3252, 0.9669], ["N", 0.8901, 0.6622, 0.6888], ["N", 0.4013, 0.0714, 0.7953], ["O", 0.0092, 0.2605, 0.6914], ["N", 0.1171, 0.8042, 0.9556], ["N", 0.1028, 0.4804, 0.8052], ["O", 0.4903, 0.9613, 0.962], ["N", 0.597, 0.6899, 0.7029], ["O", 0.8896, 0.9281, 0.9086], ["Al", 0.9249, 0.9505, 0.8332], ["O", 0.7363, 0.0924, 0.9119], ["Al", 0.4985, 0.2574, 0.9383], ["Y", 0.8802, 0.5031, 0.9348], ["O", 0.3402, 0.6693, 0.6307], ["Al", 0.2652, 0.5489, 0.8277], ["Al", 0.7798, 0.7786, 0.8893], ["O", 0.0145, 0.095, 0.8569], ["Al", 0.9021, 0.2822, 0.6664], ["N", 0.3331, 0.1696, 0.9573], ["Al", 0.0486, 0.2568, 0.8418], ["Al", 0.9765, 0.1866, 0.7265], ["Al", 0.6573, 0.094, 0.6539], ["Al", 0.1868, 0.1994, 0.9474], ["O", 0.9943, 0.4573, 0.6525], ["O", 0.8518, 0.888, 0.6787], ["O", 0.6077, 0.8194, 0.7712], ["O", 0.4165, 0.3053, 0.7718], ["Y", 0.2555, 0.1748, 0.8066], ["O", 0.955, 0.1777, 0.8111], ["O", 0.0109, 0.4646, 0.9629], ["Y", 0.808, 0.0148, 0.7779], ["N", 0.9451, 0.2902, 0.7557], ["Y", 0.5572, 0.2826, 0.7058], ["Y", 0.6032, 0.6003, 0.9401], ["Y", 0.1923, 0.4817, 0.937], ["Al", 0.2971, 0.3327, 0.7487], ["Al", 0.4289, 0.5394, 0.7123], ["O", 0.9755, 0.9928, 0.6299], ["O", 0.8615, 0.662, 0.6284], ["Al", 0.0495, 0.5007, 0.8724], ["O", 0.8587, 0.8037, 0.8563], ["N", 0.1382, 0.1718, 0.7299], ["Al", 0.5111, 0.3647, 0.6368], ["O", 0.135, 0.8725, 0.7294], ["O", 0.9856, 0.3182, 0.8679], ["O", 0.2374, 0.37, 0.8402], ["O", 0.7166, 0.8278, 0.9606], ["O", 0.3132, 0.5094, 0.7415], ["Al", 0.6033, 0.7364, 0.8038], ["Y", 0.6012, 0.8956, 0.9322], ["Al", 0.7727, 0.2693, 0.7686], ["O", 0.2302, 0.604, 0.8614], ["O", 0.6055, 0.7524, 0.8954], ["O", 0.4862, 0.1321, 0.9137], ["Al", 0.6626, 0.4478, 0.8924]]}, "definitions": "The barrier for holes is the channel's valence edge less the insulator's, and that for electrons is the insulator's conduction edge less the channel's. By our own rule, the glass's valence edge passes over one filled level for every 20 anions, which in oxides usually puts it 0.2 to 0.7 eV under the highest, and with nitrogen can put it further. Its conduction edge passes over up to as many empty levels that are spread over fewer than ten atoms.", "run_times": ["r²SCAN and HSE06 on the channel's crystal (4 atoms): 11 s on 16 vCPUs (Intel Xeon).", "melt, quench and vibrations of the glass with PET-MAD, 6 runs (109 atoms): 2,263 to 2,664 s each on 4 vCPUs (AMD EPYC).", "r²SCAN relaxation of the glass in the DFT code, 6 runs (109 atoms): 154 to 628 s each on 16 vCPUs (AMD EPYC, Intel Xeon).", "levels of the glass in the DFT code, once with HSE06 and twice with dielectric-dependent PBE0, 6 runs (109 atoms): 159 to 283 s each on 16 vCPUs (AMD EPYC).", "melt and quench of the insulator on the channel with PET-MAD, 10 runs (294 atoms): 724 to 4,471 s each on 16 vCPUs (AMD EPYC, Intel Xeon).", "r²SCAN relaxation of the stack in the DFT code, 10 runs (384 atoms): 407 to 1,516 s each on 16 vCPUs (AMD EPYC, Intel Xeon)."]}